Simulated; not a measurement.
{"formula": "CeBiO2Cl2", "space_group": "P4mm", "property": "relaxed structure and formation energy", "method": {"name": "r²SCAN+U (U = 1 eV on Ce)", "program": "dft", "known_error": "On oxides and halides of Ce and uranium in our tests, it missed measured formation enthalpies by 0.04 eV per atom on average."}, "notes": ["A learned potential took the relaxation's first steps, and DFT finished it. No distortion of lower symmetry was looked for, except any that an order of spins or orbitals brings, so the crystal may be unstable against one.", "The values with spin–orbit coupling rest on a further run, with no atom moved and the spins started along c. All the others leave it out. Without spin–orbit coupling, the formation energy of a compound of Pb or Bi is probably too low.", "The hull is built from a list of measured and predicted phases of these elements, in the same method. Most of those were relaxed by a learned potential and then loosely by DFT, which in a few left the potential's cell as it was.", "The energies of the metals with a U, and of O₂, F₂ and Cl₂, each have a shift that is fitted to measured formation enthalpies.", "A label such as Cl1 counts that element's sites, in the structure's order.", "Our list of phases has no other structure of this formula, so none was compared.", "Its two gaps alone don't show whether spin–orbit coupling has inverted the bands.", "The formation energy isn't corrected for spin–orbit coupling.", "In our tests on UO₂, CeO₂ and CeF₃, the gap in r²SCAN+U was about 1 to 3 eV too narrow (against the measured gaps in Chen and Kaltsoyannis, J. Phys. Chem. C 126, 11426, 2022; Lukens et al., Chemical Science, 2023; and Itoh et al., Journal of Luminescence, 2009).", "With spin–orbit coupling a gap in r²SCAN+U is usually too narrow, unless the bands are inverted, so it needn't be nearer the real one than the gap without.", "r²SCAN+U can choose the wrong magnetic order, or give one to a crystal that really has none."], "caution": "Some of these results are doubtful; see the notes after them.", "structure": {"cell": {"a": 3.994, "c": 7.129}, "sites": [["Ce", "1a", 0, 0, 0], ["Bi", "1b", 0.5, 0.5, 0.3452], ["O", "2c", 0.5, 0, 0.1842], ["Cl", "1a", 0, 0, 0.5587], ["Cl", "1b", 0.5, 0.5, 0.835]], "relaxed_in": "r²SCAN+U (U = 1 eV on Ce)", "before_relaxation": {"source": "a calculated one from the Open Quantum Materials Database", "space_group": "P4mm", "cell": {"a": 4.035, "c": 7.044}, "sites": [["Ce", "1a", 0, 0, 0], ["Bi", "1b", 0.5, 0.5, 0.3527], ["O", "2c", 0.5, 0, 0.1899], ["Cl", "1a", 0, 0, 0.5671], ["Cl", "1b", 0.5, 0.5, 0.8356]]}}, "values": {"formation_energy_eV_per_atom": -2.477, "energy_above_hull_meV_per_atom": 8, "band_gap_eV": 0.79, "gap_is_direct": false, "least_direct_gap_eV": 0.81, "density_g_per_cm3": 6.6, "volume_Å3_per_atom": 18.95, "magnetic_order": "ferromagnetic", "kind_of_order_is_decided_in_this_method": false, "net_moment_μB_per_formula_unit": 1.0, "band_gap_with_spin_orbit_eV": 0.4, "dimensions_of_bonding": 3, "is_polar": true, "nearest_neighbours_Å": {"Bi–O": 2.3, "Ce–O": 2.39, "Ce–Cl": 3.06}, "neighbours": {"Ce": "4 O at 2.39 Å and 5 Cl (4 at 3.06 and 1 at 3.15 Å)", "Bi": "4 O at 2.30 Å and 4 Cl at 3.21 Å [1 more Cl at 3.49 Å]", "O": "2 Bi at 2.30 Å and 2 Ce at 2.39 Å", "Cl1": "1 Ce at 3.15 Å and 4 Bi at 3.21 Å", "Cl2": "4 Ce at 3.06 Å"}, "shortest_distances_of_other_pairs_Å": {"Ce–Bi": 3.75, "Ce–Ce": 3.99, "Bi–Bi": 3.99}, "lowest_mixture_of_other_formulas": [{"formula": "BiOCl", "space_group": "P4/nmm", "share_of_atoms": 0.5, "formation_energy_eV_per_atom": -1.456, "structure_is_from": "the Materials Project"}, {"formula": "CeOCl", "space_group": "P4/nmm", "share_of_atoms": 0.5, "formation_energy_eV_per_atom": -3.513, "structure_is_from": "the Materials Project"}], "energy_above_that_mixture_meV_per_atom": 8}, "notes_on_the_results": {"notes": ["The lowest orders that were compared lie within 1 meV per magnetic atom of each other, so in this method the crystal would order only below about 10 K, if at all, unless other pairs of spins couple more strongly.", "Through its 4 O and 5 Cl, Ce shares faces with 4 Ce, edges with 4 Bi, and corners with 4 Ce and 4 Bi. Through its 4 O and 4 Cl, Bi shares faces with 4 Bi, edges with 4 Ce, and corners with 4 Ce and 4 Bi.", "The formation energy is relative to Ce's fitted energy, rhombohedral Bi, O₂'s fitted energy and Cl₂'s fitted energy.", "The magnetic order is undecided, since the lowest states are too close to rank with confidence.", "An order of the f orbitals strains the crystal by up to 0.2%, which is averaged out in the structure that is given.", "Occupations of the f shells' natural orbitals, out of 1 for each spin, with U = 1 eV on Ce: Ce, majority 0.99, 0.03, 0.02 × 3, 0.01 × 2 and minority 0.02 × 2, 0.01 × 5.", "The electrons with a U may settle in several states, and this is the lowest that a search found in this cell. The orbitals with a U have less symmetry than the starting structure, and the atoms were free to follow. The moment on Ce is the spin alone, without the orbital moment, which opposes the spin and is usually larger.", "The band gap is indirect, from Γ to Z. Both edges of the gap belong to the majority spin. The least direct gap within one spin lies at Z."]}, "run_times": {"relaxation_and_ground_state": ["The learned potential PET-MAD, first guess at the structure, which DFT may not use (6 atoms): 12 s on 4 vCPUs (AMD EPYC).", "r²SCAN+U single point, 19 runs: from 13 s (6 atoms, 75 k-points, light settings) to 66 s (6 atoms, 72 k-points, spin-polarised) on 4 vCPUs (Intel Xeon), summing to 12 min.", "r²SCAN+U search for the lowest filling of the orbitals, 3 runs (6 atoms, spin-polarised, light settings): from 30 s (24 k-points) to 1.8 min (32 k-points) on 4 vCPUs (Intel Xeon), summing to 3.0 min.", "r²SCAN+U relaxation, 3 runs (6 atoms, 150 k-points, spin-polarised): from 89 s (2 steps) to 4.1 min (11 steps) on 4 vCPUs (Intel Xeon), summing to 7.8 min.", "r²SCAN+U relaxation, 2 runs (spin-polarised, 2 steps): 43 s (6 atoms, 336 k-points) and 47 s (12 atoms, 168 k-points) on 16 vCPUs (Intel Xeon).", "r²SCAN+U single point with band energies (6 atoms, 336 k-points, bands at 210 k-points, spin-polarised): 44 s on 16 vCPUs (Intel Xeon).", "r²SCAN+U single point with band energies, 2 runs (6 atoms, spin-polarised): 55 s (100 k-points, bands at 13 k-points) and 2.0 min (336 k-points, bands at 26 k-points) on 4 vCPUs (Intel Xeon).", "r²SCAN+U+SOC single point with band energies (6 atoms, 100 k-points, bands at 13 k-points): 3.1 min on 4 vCPUs (Intel Xeon).", "r²SCAN+U+SOC single point with band energies (6 atoms, 100 k-points, with a search for the band edges over many further k-points): 2.3 min on 16 vCPUs (Intel Xeon).", "Together these used 3.1 vCPU-hours."]}}